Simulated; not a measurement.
{"property": "capture of carriers at a defect's level", "host": "β-Ga₂O₃", "formula": "Ga2O3", "space_group": "C2/m", "defect": "Fe on a site of Ga next to In on a site of Ga", "symbol": "Fe_Ga–In_Ga", "level": "(+1/0)", "lies_on": "site 2 of Ga's 2 kinds (6 O at a mean 2.00 Å in the crystal) and site 2 of Ga's 2 kinds (6 O at a mean 2.00 Å in the crystal)", "series": ["Capture at the levels of Fe_Ga–In_Ga in β-Ga₂O₃", "Capture at the (+1/0) level of Fe_Ga in β-Ga₂O₃, alone and with a neighbouring defect", "Capture at the (+1/0) level of In_Ga in β-Ga₂O₃, alone and with a neighbouring defect"], "method": "Every value is calculated by DFT, and not measured, in our plane-wave PAW DFT code. Each is under its method's name: the screened hybrid HSE06; DD-r²SCAN, which is r²SCAN with a share of 1/ε∞ = 0.265 of unscreened exact exchange; the middle-range hybrid HISS; or plain r²SCAN, whose gap is too narrow. The cell has 170 sites, on r²SCAN's lattice, with one mean-value k-point and smooth cutoffs centred on 510 eV (HSE06 and HISS) and 540 eV (DD-r²SCAN and r²SCAN). Each charge's start came from a search of many sites, shapes and spins in r²SCAN and HSE06, on an earlier build. HSE06 relaxed those starts. To find two states that a downhill path joins, one charge's structure is then given the other charge and relaxed. Each method relaxed both states at those spins, and followed each along the line through the minima, with closed shells kept unpolarised. Lower electronic states were searched for at both minima's structures, and not at the other points. The points take a looser SCF tolerance than the default, which moved a test's energy by under 0.2 meV. Where the carrier leaves its orbital on the defect, the difference of the two curves is extended as a straight line. Levels have Kumagai and Oba's correction (Phys. Rev. B 89, 195205), and count from that method's own band edges. The ions beyond the cell are added, as a second vibration that a point charge displaces, to the relaxation energies, Huang–Rhys factors, light, barriers and cross-sections. Cross-sections follow Alkauskas, Yan and Van de Walle (Phys. Rev. B 90, 075202), on each method's anharmonic curves. All take HSE06's electron–phonon coupling with the bands within 26 meV of the edge, uncorrected for the cell's charge, and a point charge's Sommerfeld factor at HSE06's harmonic mean mass. That analysis is by our own code. There is no spin–orbit coupling, dispersion term, vibrational entropy or narrowing of the gap by vibrations.", "lab_check": {"result": "This kind missed most of the marks that were set before it was compared with measurements. Only its levels passed. The figures are HSE06's, mostly for Si, Ge and GaN, and no gate oxide or silicon nitride was checked.", "levels": "Passed in HSE06 and DD-r²SCAN, and missed in the other two. 55 of 57 were found, and missed by 0.13 eV on average (10% of the gap), and by up to 0.67. DD-r²SCAN's missed by 0.13, HISS's by 0.18 and r²SCAN's by 0.28. Differences within a host missed by 0.14 eV, which is 90% of their mean size, though those over 0.2 eV had the right sign in 93% of pairs. The only three in oxides (Ga₂O₃ and ZnO) were all about 0.4 eV too shallow (34 to 71% of their depth). HSE06's gaps of GaN and AlN are 8% too narrow, and the other hybrids' 5 to 16% too wide. Oxides' gaps may be further off.", "relaxation_energies": "Missed. 20 were too large by 0.17 eV on average (53% of the measured mean), as an offset and not a factor, and the other hybrids' were larger still. In GaN about 0.07 eV of that comes from how the measured ones are defined. Changes within a host were good to 28%, and those over 0.1 eV had the right sign in 96% of pairs. Ten phonon energies were 37% too low, largely as they leave out the ions beyond the cell.", "light": "Missed. All 16 energies were too low, by 0.45 eV on average (17%; DD-r²SCAN's missed by 12% and HISS's by 11%) and by up to 1.3 in ZnO, though changes over 0.2 eV within a host all had the right sign. Ten widths in GaN were within 11% on average, but their order was unreliable.", "cross_sections": "Missed badly. 30 of 44 got a value. The 16 that release under three times their relaxation energy were off by a median factor of 10, and by up to 10⁵. The other 14 were off by a median factor of about 6,000, and by up to 10¹⁰ or more, nearly all too low, as were all 7 at attractive centres.", "barriers": "Missed. The cross-sections' own had a value for only 11, which missed by 0.02 eV on average, or as much as their size. Of the 16 classical barriers on the curves, 8 were under 0.1 eV, and the rest were 0.12 to 2.3 eV. So a high barrier or a small cross-section here doesn't show that the real capture is slow."}, "known_error": "A random sample, of 69 levels of 25 defects, was repeated in HSE06 in a cell about twice as large, at one k-point. In gaps over 2 eV the levels moved by 0.3% of the gap on average, the relaxation energies by 1.5% of their mean and the barriers by 5% of theirs. In narrower gaps those were 1.3%, 7% and 27%, the last mostly in a few cases. Cross-sections typically moved under twofold, but at worst by over 10⁵ (in Ge). By the later, fuller set of those repeats, about one in nine distances between the minima, and one in seven Huang–Rhys factors, moved by 10% or more. Searching 26 crossings in all coordinates changed their barriers by about 20% of their mean, and lowered 5 by over 0.1 eV. In a small cell, VASP's HSE06 repeated 172 sums of the two relaxation energies to 0.3% of their mean in the wider gaps, and to 0.5% in the narrower. In one more it ended in another electronic state, and was 55% higher. A barrier that rests on an extended curve is rough. Searching 61 defects again, with three times the random moves, found a lower state at 7 of their 183 stable charges (4%).", "definitions": "Q is the mass-weighted distance along the straight line from the higher charge's minimum (x = 0) to the lower's (x = 1). A charge's relaxation energy is its energy at the other's structure above its own minimum. Its phonon energy is from the cell's curvature along Q about that minimum, and its Huang–Rhys factor counts the phonons in its relaxation. A barrier on the curves is the least classical energy at which the two states meet, with the carrier at its band's edge. Tunnelling or a crossing off the line can make a real activation energy far lower, and a repulsive centre's field adds to it. Marcus's is (released − λ)²/4λ, for the mean relaxation energy λ, where the two are within twofold. A capture is inverted if it releases more than the final charge's relaxation energy. Light's energies are vertical ones, between the level and that band's edge. They're given where they lie in the gap and both charges keep the carrier on the defect, and don't show that it glows. A width is at half height, for a Gaussian. It takes one vibration along the line for all those in the cell, and so is narrower than they would give wherever soft and stiff ones both take part. A cross-section is for direct capture by many phonons alone, into one final structure, and is the coefficient over √(3kT/m), with the density-of-states mass. It leaves out capture through excited or hydrogen-like states, other vibrations, Auger capture and light, so a real one can be far larger. The carrier is taken to be in its band, though many oxides trap holes by themselves. A host's atom between the sites, with an empty site beside it, has sometimes just swung aside by about 1 Å, with its bonds whole. A small v is a vacancy.", "notes_with_values_in_HSE06_unless_they_name_another_method": ["In this host HSE06 traps a hole with no defect, about 0.24 eV from its band's edge. So a defect binds one only by as much as its level is deeper than that.", "Some of these results are doubtful; see the notes after them."], "band_gap_eV": {"HSE06": 4.21, "DD-r²SCAN": 5.54, "HISS": 5.39, "r²SCAN": 3.02}, "level_above_valence_band_eV": {"HSE06": 0.69, "DD-r²SCAN": 0.93, "HISS": 0.81, "r²SCAN": 0.54}, "distance_between_the_minima_u½Å": {"HSE06": 1.79, "DD-r²SCAN": 1.75, "HISS": 1.89, "r²SCAN": 1.67}, "longest_move_of_an_atom_Å": {"HSE06": 0.17, "DD-r²SCAN": 0.16, "HISS": 0.17, "r²SCAN": 0.18}, "part_of_each_relaxation_energy_from_ions_beyond_the_cell_eV": 0.3, "states": [{"charge": 1, "net_spin_μB": 4, "structure_in_HSE06": "One Fe lies on a 6-fold site of Ga, with 6 O at 1.82 to 2.10 Å. One In lies on a 6-fold site of Ga, with 6 O at 2.06 to 2.21 Å. Those two atoms are 3.12 Å apart.", "relaxation_is_a_rough_one_from_an_extended_curve_in": "r²SCAN", "relaxation_energy_eV": {"HSE06": 0.9, "DD-r²SCAN": 0.87, "HISS": 0.99, "r²SCAN": 0.82}, "phonon_energy_meV": {"HSE06": 44, "DD-r²SCAN": 44, "HISS": 45, "r²SCAN": 45}, "Huang_Rhys_factor": {"HSE06": 17.0, "DD-r²SCAN": 17.0, "HISS": 19.0, "r²SCAN": 16.0}}, {"charge": 0, "net_spin_μB": 5, "structure_in_HSE06": "One Fe lies on a 6-fold site of Ga, with 6 O at 1.94 to 2.12 Å. One In lies on a 6-fold site of Ga, with 6 O at 2.08 to 2.19 Å. Those two atoms are 3.10 Å apart.", "relaxation_energy_eV": {"HSE06": 1.15, "DD-r²SCAN": 1.13, "HISS": 1.28, "r²SCAN": 1.02}, "phonon_energy_meV": {"HSE06": 45, "DD-r²SCAN": 46, "HISS": 46, "r²SCAN": 44}, "Huang_Rhys_factor": {"HSE06": 23.0, "DD-r²SCAN": 22.0, "HISS": 25.0, "r²SCAN": 20.0}}], "electron_capture": {"reaction": "Fe_Ga–In_Ga(+1) + e⁻ → Fe_Ga–In_Ga(0)", "centre": "attractive", "energy_released_eV": {"HSE06": 3.52, "DD-r²SCAN": 4.62, "HISS": 4.58, "r²SCAN": 2.48}, "Marcus's_barrier_eV": {"HSE06": 1.51, "DD-r²SCAN": "over 2.5", "HISS": "over 2.5", "r²SCAN": 0.66}, "emitted_light_eV": {"HSE06": 2.37, "DD-r²SCAN": 3.48, "HISS": 3.3, "r²SCAN": 1.46}, "its_width_at_0_K_eV": {"HSE06": 0.63, "DD-r²SCAN": 0.63, "HISS": 0.66, "r²SCAN": 0.59}, "absorbed_light_that_frees_the_carrier_eV": {"DD-r²SCAN": 5.49}, "doubts_on_the_cross_section": "In HSE06 the capture releases over three times its relaxation energy, where one vibration gives far too little, and other routes usually take over. An attractive centre often captures much faster through its hydrogen-like states.", "direct_multiphonon_cross_section_at_300_K_cm²": {"HSE06": 7.9e-24, "DD-r²SCAN": "under 1e-24", "HISS": "under 1e-24", "r²SCAN": 2.4e-19}, "in_HSE06": {"coupling_eV_per_u½Å": 0.011, "coupling_taken_at": "Fe_Ga–In_Ga(0)", "Sommerfeld_factor_at_300_K": 7.7, "coefficient_at_300_K_cm³_per_s": 1.8e-16, "cross_section_cm²": {"150 K": "under 1e-24", "450 K": 1.3e-22}, "its_activation_energy_near_300_K_eV": 0.15}}, "hole_capture": {"reaction": "Fe_Ga–In_Ga(0) + h⁺ → Fe_Ga–In_Ga(+1)", "centre": "neutral", "energy_released_eV": {"HSE06": 0.69, "DD-r²SCAN": 0.93, "HISS": 0.81, "r²SCAN": 0.54}, "barrier_rests_on_an_extended_curve_in": "DD-r²SCAN and r²SCAN", "barrier_on_the_curves_eV": {"HSE06": 0.02, "DD-r²SCAN": 0.0, "HISS": 0.01, "r²SCAN": 0.03}, "Marcus's_barrier_eV": {"HSE06": 0.03, "DD-r²SCAN": 0.0, "HISS": 0.02, "r²SCAN": 0.04}, "emitted_light_eV": {"DD-r²SCAN": 0.05}, "absorbed_light_that_frees_the_carrier_eV": {"HSE06": 1.84, "DD-r²SCAN": 2.06, "HISS": 2.09, "r²SCAN": 1.56}, "direct_multiphonon_cross_section_at_300_K_cm²": {"HSE06": 5.8e-15, "DD-r²SCAN": 1e-14, "HISS": 7.6e-15, "r²SCAN": 3.2e-15}, "its_range_among_the_hybrids_in_decades": 0.2, "in_HSE06": {"coupling_eV_per_u½Å": 0.025, "coupling_taken_at": "Fe_Ga–In_Ga(+1)", "Sommerfeld_factor_at_300_K": 1.0, "coefficient_at_300_K_cm³_per_s": 3.5e-08, "cross_section_cm²": {"150 K": 8.6e-15, "450 K": 4.5e-15}, "its_activation_energy_near_300_K_eV": -0.02}}, "agreement_between_methods": {"the_level_lies": {"in the gap's lower half": "HSE06, DD-r²SCAN, HISS and r²SCAN"}, "the_lower_barrier_on_the_curves_is": {"the hole's": "HSE06, DD-r²SCAN, HISS and r²SCAN"}, "the_electron's_capture_is": {"inverted": "HSE06, DD-r²SCAN, HISS and r²SCAN"}, "the_hole's_capture_is": {"not inverted": "HSE06, HISS and r²SCAN", "inverted": "DD-r²SCAN"}, "range_of_λ_among_the_hybrids_as_percent_of_its_mean": 12}, "atoms_in_HSE06": {"orbital_that_takes_the_carrier": "By Löwdin's projections at x = 0.5 and one k-point, which can make like atoms differ, it has 26% on Fe1 (mostly d), 19% on O1 (mostly p), 16% on O3 (mostly p), 15% on O2 (mostly p) and 10% on O5 (mostly p), and 1% on the half of the atoms that is furthest from the defect.", "bonds_and_near_distances_that_change_most_Å_from_+1_to_0": ["O3–Fe1 1.921 → 2.098", "O5–Fe1 1.990 → 2.123", "O1–Fe1 1.822 → 1.938", "Ga1–O3 2.116 → 2.010", "O2–Fe1 1.852 → 1.946", "Ga2–O5 2.083 → 2.000"], "columns": "atom | place at x = 0, in Å from the defect's middle | move to x = 1, in Å | moments at x = 0 and 1, in μB | Bader charges likewise", "nearest_atoms": ["Fe1 | -0.01 1.56 0.02 | 0.03 -0.02 -0.05 | 3.55 4.23 | 2.04 1.97", "In1 | 0.01 -1.56 -0.02 | 0.01 0.01 -0.01 | 0.01 0.01 | 2.02 2.01", "O1 | 0.36 0.24 -1.18 | 0.07 -0.14 -0.07 | 0.05 0.14 | -1.17 -1.31", "O2 | 0.33 2.97 -1.14 | 0.04 0.10 -0.05 | 0.06 0.14 | -1.19 -1.32", "O3 | -0.16 2.94 1.34 | 0.03 0.12 0.07 | -0.02 0.08 | -1.24 -1.34", "O4 | -1.94 1.49 -0.35 | 0.02 -0.01 -0.01 | 0.14 0.11 | -1.30 -1.33", "O5 | -0.13 0.14 1.40 | 0.02 -0.09 0.07 | 0.01 0.07 | -1.27 -1.34", "O6 | -2.02 -1.53 -0.39 | -0.01 -0.01 0.01 | 0.00 0.00 | -1.33 -1.34", "O7 | 0.43 -3.20 -1.23 | -0.01 -0.02 0.00 | 0.00 0.00 | -1.33 -1.33", "O8 | 1.98 1.51 0.70 | -0.02 0.00 0.00 | 0.10 0.09 | -1.32 -1.34", "O9 | 2.01 -1.51 0.72 | 0.01 -0.04 0.02 | 0.00 0.00 | -1.34 -1.34", "O10 | -0.12 -3.15 1.45 | 0.00 -0.02 0.00 | 0.00 0.00 | -1.34 -1.34", "Ga1 | 1.82 3.00 2.08 | -0.06 0.02 0.01 | 0.01 0.01 | 2.05 2.05", "Ga2 | 1.82 -0.01 2.10 | -0.04 -0.01 0.01 | 0.00 0.01 | 2.05 2.05"]}, "curves_in_HSE06": {"columns": "x | Q in u½Å | the cell's energy in eV above its own minimum, of Fe_Ga–In_Ga(+1) | of Fe_Ga–In_Ga(0). Brackets mark a point that the curve leaves out, as one charge's electrons are changing their state there or before it, and a dash one that wasn't obtained.", "points": ["-1.59 | -2.86 | 2.636 | (6.502)", "-1.22 | -2.19 | 1.430 | 4.839", "-0.84 | -1.51 | 0.628 | 3.179", "-0.44 | -0.80 | 0.163 | 1.876", "0.00 | 0.00 | 0.000 | 0.857", "0.25 | 0.45 | 0.046 | 0.470", "0.50 | 0.90 | 0.173 | 0.204", "0.75 | 1.35 | 0.368 | 0.050", "1.00 | 1.79 | 0.607 | 0.000", "1.42 | 2.54 | (0.914) | 0.130", "1.90 | 3.41 | – | 0.585", "2.41 | 4.33 | – | 1.385", "2.97 | 5.33 | – | 2.584"]}, "host_crystal": {"primitive_cell_Å": ["0.0000 3.0398 0.0000", "-1.3888 0.0000 5.6410", "6.1283 -1.5199 0.0022"], "supercell_matrix": [[-2, -2, -1], [-4, 1, 0], [1, -1, -2]], "nearest_image_Å": 12.6, "means_over_directions_in_r²SCAN": {"optical_permittivity": 3.78, "static_permittivity": 11.0, "mean_longitudinal_optical_phonon_meV": 80}, "masses_of_one_band_and_valley_in_HSE06": {"electron": {"density_of_states": 0.27, "harmonic_mean": 0.27}, "hole": {"density_of_states": 3.7, "harmonic_mean": 3.6}}}, "notes_on_the_results": {"notes_with_values_in_HSE06_unless_they_name_another_method": ["In the search for starts Fe_Ga–In_Ga(+1) had another spin within 0.1 eV, so its spin is undecided.", "In r²SCAN the search's lowest Fe_Ga–In_Ga(+1) had a net spin of 2 μB, but that method's values here are at HSE06's spin."]}, "run_times": ["HSE06 relaxation and search for lower electronic states in our DFT code, 3 runs (170 atoms): 31 to 45 s each on one H100.", "HSE06 in our DFT code: both charges' relaxations, the points of both curves, and the searches for lower electronic states (170 atoms): 274 s on one H100.", "HSE06 relaxation of the perfect supercell, and band edges in the primitive cell, in our DFT code (170 atoms): 19 s on one H200.", "HSE06 electron–phonon couplings with the band edges in our DFT code (170 atoms): 219 s on one H100.", "DD-r²SCAN in our DFT code: both charges' relaxations, the points of both curves, and the searches for lower electronic states (170 atoms): 365 s on one H100.", "DD-r²SCAN relaxation of the perfect supercell, and band edges in the primitive cell, in our DFT code (170 atoms): 17 s on one H200.", "HISS in our DFT code: both charges' relaxations, the points of both curves, and the searches for lower electronic states (170 atoms): 445 s on one H100.", "HISS relaxation of the perfect supercell, and band edges in the primitive cell, in our DFT code (170 atoms): 51 s on one H200.", "r²SCAN in our DFT code: both charges' relaxations, the points of both curves, and the searches for lower electronic states (170 atoms): 1,794 s on 32 vCPUs (Intel Xeon Platinum 8488C).", "r²SCAN relaxation of the perfect supercell, and band edges in the primitive cell, in our DFT code (170 atoms): 20 s on 32 vCPUs (AMD EPYC)."]}